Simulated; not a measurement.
{"material": "amorphous SiO₂/largely crystalline HfO₂ with an oxide layer of 50% La and 50% Sm", "family": "dipole layers between amorphous silica and largely crystalline hafnia", "design": {"dopant": "La", "codopant": "Sm", "share": 50}, "added_cations_1e14_per_cm2": {"La": 3.63, "Sm": 3.63}, "method": "Learned potentials made this structure. NEP89 quenched the two films, and PET-MAD relaxed them, and then, with every mass set to 25 u, melted the middle of the stack at 5000 K, held it at 3200 K for 4.5 ps, cooled it to 1400 K in 9 ps and then to 100 K, and relaxed it. r²SCAN in our DFT code at 500 eV (PAW, Γ point, dipole correction) then relaxed it for up to 12 steps, towards 0.12 eV/Å. Atoms tagged 0 stayed where the potentials put them, and those tagged 2 moved as one body. The undoped stacks' and crystalline oxides' values were calculated beforehand in our DFT code, with the same PAW files. A threshold shift is the vacuum step of a blank, which is the same stack with a layer of HfO₂, less this stack's. The learned potential is poor for open 4f shells, so it melted Y in place of Sm, and only the DFT relaxation tells the two apart. There Sm is trivalent, with its 4f electrons held in the core, so their levels are left out of the gap.", "check_against_measurements": "This method missed its check: for six elements, differences between mean shifts were 0.32 V off, where 0.25 was allowed and predicting no change gives 0.44. That supports a large change's direction, and not its size. The other quantities are unchecked. No measured shift was compared for Sm.", "limits": "There is no silicon channel, gate metal or fixed charge, and the layer was put at the interface by hand. The potentials have no explicit long-range electrostatics. PET-MAD's energies favour large dipoles more than r²SCAN's do, so it probably exaggerates differences between layers. The slab's free faces can set its gap. The melt's height is fixed by an assumed volume for each oxide, which the added thickness mostly repeats.", "note": "This is one small glass. Its step scatters from glass to glass by 0.6 to 1.2 V, depending on the layer, so only the mean of many is a prediction. A state's shares are as our DFT code divides it among the atoms, and another division would give other shares.", "caution": "Some of these results are doubtful; see the notes after them.", "zero_of_the_shifts": "The blank only adds HfO₂ to HfO₂, which should shift nothing, yet its vacuum step lies 0.26 ± 0.05 V from that of the stack with no layer, for an unknown cause. So the zero of these shifts is unsure by about that much, and those from the blank were mostly more negative than the measured ones.", "threshold_shift_of_all_cells_V": {"mean": -0.546, "standard_error": 0.072, "cells": 128, "mean_from_the_stack_with_no_layer": -0.282}, "r2SCAN": {"vacuum_step_hafnia_less_silica_eV": -0.979, "slab_gap_eV": 4.045, "highest_filled_state_shares": {"O": 0.91, "Si": 0.0, "Hf": 0.01, "Sm": 0.01, "La": 0.07}, "lowest_empty_state_shares": {"O": 0.4, "Si": 0.0, "Hf": 0.6, "Sm": 0.0, "La": 0.0}, "threshold_shift_V": -0.372, "largest_force_left_eV_per_angstrom": 0.117, "dopants": {"La": {"effective_coordination_number": 4.92, "oxygen_bond_angstrom": 2.389, "share_of_its_oxygens_on_Si": 0.24, "share_of_its_oxygens_on_Hf": 0.65}, "Sm": {"effective_coordination_number": 5.35, "oxygen_bond_angstrom": 2.348, "share_of_its_oxygens_on_Si": 0.5, "share_of_its_oxygens_on_Hf": 0.5}}, "Si_O_Si_bridges": 44, "oxygens_on_one_Si": 8, "O_O_bonds": 0}, "structure_from_the_learned_potentials": {"cell_angstrom": [10.5, 10.5, 29.0], "elements": "O O O O Si O O Si O Si O Si O O O O O Si Si O O Si Si Si O Si O O O Si O O O Si Si O O O Si O Si O O Si O Si O O Si O O O O O Si O O O O O O Si O Si Si O O O Si O O Si O O Hf O O O O O Hf O Hf Hf O O O Hf Hf O Hf Hf O O Hf Hf O O O O O O O O O Hf O O Hf Hf O O O O O O O Hf O O O Hf Hf Hf O Hf Hf O O O Hf O O O Hf O O O Hf O Hf O Hf O O Sm Sm La O La O O O O La O O Sm O O La Sm O O", "tags": "11101010110011101010101001111111010100000111000000000001100111001111000111221212221211212222211111112212122121221211212111211122221221122111212211111111111111111111", "positions_angstrom": [[2.573, 5.955, 11.222], [7.969, 8.104, 9.751], [9.768, 2.52, 11.85], [5.884, 2.443, 5.364], [0.659, 2.038, 11.238], [0.564, 1.267, 5.279], [7.109, 2.365, 12.039], [8.22, 1.629, 8.164], [8.93, 5.915, 8.916], [4.227, 5.714, 11.119], [4.979, 0.571, 7.13], [3.121, 4.092, 7.547], [3.861, 4.359, 14.336], [0.998, 9.497, 9.858], [1.599, 8.715, 12.548], [8.508, 2.124, 5.125], [9.654, 9.301, 11.585], [9.2, 8.319, 5.741], [1.698, 8.428, 8.86], [8.0, 7.351, 5.135], [5.587, 0.511, 9.904], [5.835, 0.018, 8.383], [8.564, 8.132, 11.286], [1.862, 1.843, 8.641], [3.276, 1.653, 5.495], [4.574, 7.828, 8.854], [8.388, 2.019, 9.702], [2.846, 5.022, 8.875], [0.388, 4.778, 10.267], [1.714, 5.624, 9.858], [8.302, 4.397, 10.901], [1.106, 7.002, 9.36], [7.012, 6.582, 7.412], [9.384, 5.438, 10.364], [3.934, 6.487, 6.034], [3.24, 8.614, 9.318], [9.583, 1.3, 7.361], [5.411, 6.386, 5.34], [4.66, 1.943, 6.314], [0.157, 7.94, 5.092], [6.974, 6.236, 5.811], [1.054, 0.638, 11.942], [3.164, 1.985, 9.624], [8.316, 2.788, 11.119], [1.915, 0.639, 7.55], [9.534, 1.0, 5.758], [1.792, 3.168, 7.679], [2.84, 7.321, 5.175], [8.152, 7.243, 8.373], [7.395, 0.229, 7.976], [2.162, 9.77, 5.289], [4.149, 7.168, 7.476], [7.429, 4.682, 5.493], [3.195, 5.057, 6.259], [1.643, 8.293, 5.672], [4.082, 1.912, 12.273], [4.9, 6.688, 9.996], [9.048, 9.944, 5.49], [7.467, 2.858, 7.406], [9.497, 6.711, 11.425], [4.346, 4.104, 10.848], [4.258, 5.94, 14.148], [4.41, 3.12, 7.403], [1.981, 0.748, 5.904], [3.496, 2.724, 11.038], [0.602, 1.847, 9.64], [5.714, 8.871, 8.458], [1.934, 3.02, 11.645], [7.337, 3.072, 5.798], [9.196, 7.953, 7.344], [1.437, 8.235, 7.269], [0.755, 9.598, 11.489], [4.712, 9.67, 13.612], [9.326, 2.192, 18.29], [2.21, 0.492, 23.48], [0.457, 6.891, 23.904], [2.415, 7.329, 18.147], [2.213, 9.739, 21.896], [8.918, 4.722, 19.007], [5.71, 9.746, 21.892], [9.209, 0.493, 23.478], [5.71, 7.219, 22.093], [9.282, 1.088, 20.001], [5.71, 0.496, 23.476], [8.37, 4.97, 14.008], [7.455, 7.39, 20.269], [5.71, 1.969, 22.086], [3.021, 9.245, 14.522], [7.461, 8.333, 22.376], [7.46, 4.45, 23.849], [5.71, 5.745, 23.481], [0.461, 3.078, 22.378], [3.961, 4.45, 23.853], [3.793, 5.38, 19.979], [9.89, 4.13, 15.139], [0.227, 3.756, 18.508], [0.452, 2.378, 15.268], [10.041, 6.992, 14.756], [0.213, 4.88, 16.772], [5.593, 7.441, 18.34], [0.46, 4.448, 23.849], [9.21, 7.214, 22.083], [0.439, 7.74, 20.359], [7.463, 6.893, 23.903], [7.791, 10.34, 19.493], [7.461, 3.083, 22.375], [2.21, 7.211, 22.09], [1.268, 9.254, 15.748], [3.959, 8.331, 22.38], [9.36, 6.5, 19.933], [7.46, 9.7, 23.851], [0.458, 9.698, 23.847], [9.055, 7.567, 18.252], [2.21, 1.961, 22.088], [7.439, 2.432, 20.228], [3.847, 8.072, 20.276], [3.958, 6.891, 23.908], [5.574, 6.157, 19.908], [9.211, 1.964, 22.088], [2.888, 0.844, 15.042], [6.289, 4.789, 18.798], [2.269, 6.6, 20.012], [3.959, 3.082, 22.378], [7.257, 8.645, 18.418], [0.898, 4.558, 13.824], [3.864, 8.756, 18.248], [2.21, 5.742, 23.481], [5.709, 4.497, 21.894], [3.959, 1.641, 23.904], [3.961, 9.7, 23.853], [2.102, 1.289, 19.744], [7.459, 1.643, 23.902], [9.208, 9.742, 21.893], [2.751, 10.445, 18.342], [5.862, 1.138, 19.719], [9.211, 4.491, 21.892], [0.46, 1.64, 23.907], [0.413, 0.154, 19.566], [7.536, 3.424, 18.138], [4.037, 1.834, 20.217], [9.21, 5.744, 23.475], [1.758, 2.425, 18.114], [0.461, 8.328, 22.375], [2.212, 4.49, 21.897], [0.732, 5.425, 19.481], [0.941, 6.602, 13.2], [2.333, 2.816, 14.012], [7.652, 7.274, 14.554], [0.461, 2.673, 20.333], [6.509, 3.671, 14.161], [2.989, 6.988, 14.299], [6.105, 1.959, 17.928], [4.812, 6.051, 12.562], [5.653, 6.145, 14.932], [5.689, 0.236, 16.028], [4.05, 8.976, 16.225], [8.022, 3.582, 16.191], [5.755, 0.518, 12.207], [7.324, 8.982, 16.445], [7.455, 8.254, 12.416], [0.455, 7.385, 16.847], [1.338, 0.773, 16.579], [5.507, 9.984, 18.564], [6.263, 1.431, 14.308]]}, "structure_after_r2SCAN": {"cell_angstrom": [10.5, 10.5, 29.0], "elements": "O O O O Si O O Si O Si O Si O O O O O Si Si O O Si Si Si O Si O O O Si O O O Si Si O O O Si O Si O O Si O Si O O Si O O O O O Si O O O O O O Si O Si Si O O O Si O O Si O O Hf O O O O O Hf O Hf Hf O O O Hf Hf O Hf Hf O O Hf Hf O O O O O O O O O Hf O O Hf Hf O O O O O O O Hf O O O Hf Hf Hf O Hf Hf O O O Hf O O O Hf O O O Hf O Hf O Hf O O Sm Sm La O La O O O O La O O Sm O O La Sm O O", "tags": "11101010110011101010101001111111010100000111000000000001100111001111000111221212221211212222211111112212122121221211212111211122221221122111212211111111111111111111", "positions_angstrom": [[2.651, 5.903, 11.195], [7.932, 8.14, 9.703], [9.786, 2.533, 11.832], [5.884, 2.443, 5.364], [0.667, 2.023, 11.21], [0.564, 1.267, 5.279], [7.133, 2.235, 12.022], [8.22, 1.629, 8.164], [8.957, 5.934, 8.916], [4.287, 5.613, 11.064], [4.979, 0.571, 7.13], [3.121, 4.092, 7.547], [3.836, 4.104, 14.166], [1.006, 9.53, 9.818], [1.567, 8.615, 12.45], [8.508, 2.124, 5.125], [9.643, 9.293, 11.516], [9.2, 8.319, 5.741], [1.702, 8.428, 8.859], [8.0, 7.351, 5.135], [5.565, 0.541, 9.861], [5.835, 0.018, 8.383], [8.481, 8.203, 11.241], [1.862, 1.843, 8.641], [3.276, 1.653, 5.495], [4.584, 7.801, 8.861], [8.411, 1.97, 9.703], [2.8, 5.033, 8.854], [0.363, 4.894, 10.446], [1.714, 5.64, 9.881], [8.244, 4.337, 10.81], [1.093, 7.022, 9.403], [7.012, 6.582, 7.412], [9.303, 5.444, 10.386], [3.934, 6.487, 6.034], [3.242, 8.56, 9.344], [9.583, 1.3, 7.361], [5.411, 6.386, 5.34], [4.66, 1.943, 6.314], [0.157, 7.94, 5.092], [6.974, 6.236, 5.811], [1.04, 0.612, 11.928], [3.179, 1.915, 9.582], [8.312, 2.741, 11.117], [1.915, 0.639, 7.55], [9.534, 1.0, 5.758], [1.792, 3.168, 7.679], [2.84, 7.321, 5.175], [8.152, 7.243, 8.373], [7.395, 0.229, 7.976], [2.162, 9.77, 5.289], [4.149, 7.168, 7.476], [7.429, 4.682, 5.493], [3.195, 5.057, 6.259], [1.643, 8.293, 5.672], [4.098, 1.76, 12.218], [4.948, 6.628, 9.96], [9.048, 9.944, 5.49], [7.467, 2.858, 7.406], [9.253, 6.707, 11.467], [4.382, 4.007, 10.759], [4.229, 5.683, 14.055], [4.41, 3.12, 7.403], [1.981, 0.748, 5.904], [3.547, 2.62, 11.004], [0.589, 1.855, 9.616], [5.699, 8.871, 8.468], [1.977, 2.966, 11.57], [7.337, 3.072, 5.798], [9.196, 7.953, 7.344], [1.437, 8.235, 7.269], [0.747, 9.57, 11.448], [4.609, 9.379, 13.478], [9.338, 1.615, 17.891], [2.23, -0.167, 23.146], [0.478, 6.232, 23.57], [2.443, 6.722, 17.844], [2.233, 9.08, 21.562], [8.914, 4.11, 18.755], [5.731, 9.087, 21.558], [9.229, -0.165, 23.144], [5.73, 6.56, 21.759], [9.311, 0.515, 19.624], [5.73, -0.163, 23.142], [8.232, 4.59, 13.767], [7.455, 6.818, 19.966], [5.73, 1.31, 21.752], [2.902, 8.928, 14.34], [7.481, 7.674, 22.042], [7.481, 3.792, 23.515], [5.73, 5.087, 23.147], [0.482, 2.42, 22.044], [3.981, 3.791, 23.519], [3.805, 4.747, 19.638], [9.739, 3.688, 14.868], [0.215, 3.201, 18.176], [0.221, 1.922, 15.005], [9.848, 6.628, 14.589], [0.116, 4.372, 16.516], [5.601, 6.873, 18.009], [0.48, 3.79, 23.515], [9.231, 6.555, 21.749], [0.45, 7.142, 20.015], [7.483, 6.234, 23.569], [7.818, 9.762, 19.176], [7.481, 2.424, 22.041], [2.23, 6.553, 21.756], [1.139, 8.716, 15.499], [3.979, 7.672, 22.046], [9.352, 5.903, 19.628], [7.481, 9.042, 23.517], [0.479, 9.039, 23.513], [9.015, 6.957, 17.949], [2.23, 1.303, 21.754], [7.486, 1.829, 19.909], [3.901, 7.397, 19.968], [3.978, 6.233, 23.574], [5.543, 5.62, 19.593], [9.231, 1.306, 21.754], [2.7, 0.398, 14.973], [6.288, 4.256, 18.49], [2.29, 5.963, 19.69], [3.98, 2.423, 22.044], [7.251, 8.078, 18.118], [0.835, 4.237, 13.741], [3.864, 8.175, 17.953], [2.23, 5.083, 23.147], [5.73, 3.838, 21.56], [3.98, 0.983, 23.57], [3.982, 9.041, 23.519], [2.151, 0.763, 19.387], [7.479, 0.984, 23.568], [9.228, 9.083, 21.559], [2.816, 9.875, 18.129], [5.877, 0.544, 19.461], [9.231, 3.832, 21.558], [0.48, 0.981, 23.573], [0.398, -0.36, 18.916], [7.506, 2.876, 17.88], [4.054, 1.302, 19.918], [9.23, 5.086, 23.141], [1.808, 1.935, 17.801], [0.481, 7.669, 22.041], [2.232, 3.832, 21.563], [0.728, 4.816, 19.203], [0.856, 6.304, 13.039], [2.307, 2.432, 13.962], [7.535, 6.941, 14.281], [0.443, 2.029, 19.998], [6.349, 3.334, 14.085], [2.922, 6.675, 14.129], [6.079, 1.396, 17.688], [4.907, 5.894, 12.51], [5.569, 5.88, 14.922], [5.607, -0.23, 15.851], [3.998, 8.508, 15.988], [7.931, 3.146, 15.955], [5.85, 0.18, 12.138], [7.302, 8.518, 16.176], [7.322, 8.464, 12.296], [0.443, 6.836, 16.626], [0.907, 0.239, 16.432], [5.509, 9.39, 18.346], [6.195, 1.098, 14.226]]}, "notes_on_the_results": {"known_limit": "Where our DFT code holds a lanthanide's 4f shell in the core, it uses pslibrary's PAW files with an added f projector. That projector was set by agreement with VASP, so a repeat in VASP isn't wholly independent. "}, "run_times": ["melt and quench of 2 cells with the learned potential PET-MAD, 64 runs (164 atoms): 2,513 to 6,662 s each on 4 vCPUs (AMD EPYC, Intel Xeon).", "r²SCAN relaxation in our DFT code, 128 runs (164 atoms): 166 to 1,082 s each on 16 vCPUs (AMD EPYC, Intel Xeon).", "HSE06 single point in our DFT code, 4 runs (164 atoms): 564 to 1,004 s each on 16 vCPUs (AMD EPYC, Intel Xeon)."]}